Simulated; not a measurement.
{"compound": "Zn(C11H25NPSe)2", "formula": "C22H50N2P2Se2Zn", "g_per_mol": 627.9, "ligands_with_charges_guessed_from_their_bond_lengths": {"C11H25NPSe": "CC(C)N=P([Se-])(C(C)(C)C)C(C)(C)C, bound by 1 N and 1 Se"}, "crystal": "The start is a measured structure (at 220 K, Bochmann et al., 1994, Crystal Structure Report Archive 1195; COD 1519140). As it's used here, it's in P2_1/c and is made of molecules, with 4 C22H50N2P2Se2Zn in a primitive cell.", "method": "Plane-wave PAW DFT in VASP 6.6.1, at 520 eV, without spin–orbit coupling. rev-vdW-DF2 relaxed the crystal, with its cell and in its starting symmetry unless a mode at Γ proved clearly unstable, and the free molecule. r²SCAN-D4, r²SCAN+rVV10 and, in all but the dearest crystals, PBE0-D4 are single points on those structures. The compound is taken to stay this crystal and to evaporate whole: melting, other crystal forms, the loss of a ligand and decomposition weren't calculated, so a value doesn't show that it can be sublimed. Each molecule is in a cube that keeps it over 9 Å from its images, with a dipole correction. The crystal's k-mesh is 2×1×1 for its energies, in a primitive cell of 11.8×15.6×15.9 Å, and repeats over at least 10.5 Å for its relaxation. PBE0's exact exchange is cut off at 7 Å in both phases. No larger or smaller molecule was tried in the vapour. Every method shares rev-vdW-DF2's harmonic vibrations. The crystal has no thermal expansion or disorder, which overstates the entropy of sublimation and the pressure. The gas is ideal, with one conformer and any mirror image. Above its melting point the real pressure is the liquid's, which is lower. The vibrations come from finite differences, of 0.015 Å in the gas and 0.015 Å in the crystal, in a cell of 316 atoms at one k-point, with Phonopy and no dipole–dipole correction. Imaginary modes count as real, and none as under 8 cm⁻¹. By our own approximation, each group that can turn has a weak further spring, so that its entropy tends to a free rotor's and doesn't grow without limit.", "known_errors": ["In a check against measurements, rev-vdW-DF2 met our marks for enthalpies and temperatures, but missed our mark for changes between like compounds. They're mostly halides, carbonyls, cyclopentadienyls and β-diketonates, with no amide or alkoxide. Some vibrations, single points and gases' shapes were redone after its first scores.", "On 69 measured crystals the enthalpy's mean error was 13% in rev-vdW-DF2, 13% in r²SCAN-D4, 19% in r²SCAN+rVV10 and 11% in PBE0-D4, with biases of +8%, +3%, +17% and +3%. Part of that is the measurements', as two of one compound differ by 13% on average, in the 39 that have several. In rev-vdW-DF2 the change between 92 like pairs was off by 14 kJ/mol (81% of its mean size), with the right sign in 40 of the 53 changes of 10 kJ/mol or more.", "On 29, the kelvins at which a measured pressure is reached were off by 8%, 12%, 8% and 12%, in that order of methods, and the pressures by a mean 1.0, 1.6, 1.0 and 1.7 powers of ten. For the 16 metal-organics, hypothetical packings included, log10 of the calculated pressure over the measured one averaged +1.2, +1.9, +0.1 and +2.4, and 9 M(acac)3's entropies of sublimation were 12 to 20% too high, which r²SCAN+rVV10's high enthalpies offset.", "Hypothetical packings were off by 24% in 25 enthalpies and 15% in 6 temperatures, in rev-vdW-DF2. The worst temperature, ZrBr4's, was off by -44%.", "A second DFT program, our DFT code, repeated 44 early crystals' static energies on the same structures. It differed by a mean 1.5% in r²SCAN+rVV10, but was always lower in rev-vdW-DF2: by 4 to 7% for compounds with carbon, and by up to 18% for halides.", "In small crystals, 680 eV (six tested) or finer grids (five) moved the static energies by 0.6% at most. Another 3 Å on the least vacuum and the mesh's least repeat (eleven) moved them by up to 0.3%, or 2% in SbI3. A larger cell for the vibrations moved six crystals' entropies by up to 1.6%, and their lowest optical modes by up to 7%, but in 39 whose first cell had forces of over 0.04 eV/Å it moved the entropy by up to 6%, and in 17 of those a low mode by 10 to 58%. ", "For a random 30 early molecules of over 35 atoms, a longer search of the gas's shapes, from another seed, gained at most 0.6 kJ/mol (0.3% of the static energy). "], "spin": {"net_unpaired_electrons": "0", "about": "No other spin of the crystal's own molecule was calculated."}, "sublimation": [{"change": "Zn(C11H25NPSe)2, crystal → Zn(C11H25NPSe)2, gas", "static_energy_kJ_per_mol": {"rev-vdW-DF2": 152.8, "r²SCAN-D4": 132.2, "r²SCAN+rVV10": 153.9, "PBE0-D4": 129.3, "range": "24.6 kJ/mol, 17% of their mean size"}, "enthalpy_at_298_K_kJ_per_mol": {"rev-vdW-DF2": 150.6, "r²SCAN-D4": 130.0, "r²SCAN+rVV10": 151.7, "PBE0-D4": 127.1, "range": "24.6 kJ/mol, 18% of their mean size"}, "entropy_at_298_K_and_1_bar_J_per_mol_K": 233, "zero_point_change_kJ_per_mol": 0.0}], "vapour_pressure_over_the_crystal": {"°C": [25, 200, 250, 300], "log10_Pa": {"r²SCAN-D4": [-5.6, 2.7, 4.1, 5.2], "r²SCAN+rVV10": [-9.4, 0.3, 1.9, 3.2], "PBE0-D4": [-5.1, 3.0, 4.4, 5.4]}, "K_at_which_it_is_133_Pa_(1_Torr)": {"rev-vdW-DF2": 528, "r²SCAN-D4": 454, "r²SCAN+rVV10": 531, "PBE0-D4": 443, "range": "88 K, 18% of their mean size"}}, "parts_of_the_first_static_energy_kJ_per_mol": {"parting_the_rigid_molecules_in_rev-vdW-DF2": 156.0, "their_relaxing_in_the_gas_in_rev-vdW-DF2": -3.2, "the_D4_term_of_r²SCAN-D4": 94.4, "the_D4_term_of_PBE0-D4": 144.0}, "in_rev-vdW-DF2": {"mean_bonds_Å": {"measured": {"Zn–Se": 2.537, "Zn–N": 1.98}, "relaxed_crystal": {"Zn–Se": 2.565, "Zn–N": 1.983}, "gas": {"Zn–Se": 2.557, "Zn–N": 1.99}}, "crystal": {"stability": "In its first symmetry it had an imaginary mode at Γ, so it was pushed along that and relaxed again. That lowered it by 0.3 kJ/mol, and every value is of this lower form, of which the measured one may be an average.", "density_g_per_cm3": 1.42, "short_contacts_between_molecules_Å": {"C···H": 2.69, "H···H": 2.15, "C···C": 3.4}, "lowest_optical_modes_at_Γ_cm-1": "15 19 21 21 22 23 25 25 27 28 28 29", "space_group": "P2_1", "hall_symbol": "P 2yb", "cell_Å_and_degrees": [15.604, 11.837, 15.907, 90.0, 90.011, 90.0], "fractional_sites": "Se 0.0042 0.8167 0.8866; Se 0.0252 0.8928 0.6159; Se 0.5012 0.1889 0.1104; Se 0.4784 0.1070 0.3831; Zn 0.9340 0.8841 0.7494; Zn 0.5675 0.1162 0.2479; P 0.8944 0.7055 0.8602; P 0.9843 0.0663 0.6450; P 0.6124 0.2963 0.1399; P 0.5165 0.9331 0.3516; N 0.8544 0.7581 0.7739; N 0.9247 0.0488 0.7281; N 0.6499 0.2402 0.2260; N 0.5756 0.9511 0.2681; C 0.8009 0.6813 0.6380; C 0.7105 0.8126 0.7234; C 0.7842 0.1131 0.7810; C 0.9166 0.1375 0.8685; C 0.9921 0.5672 0.7618; C 0.8692 0.4687 0.8321; C 0.0006 0.5222 0.9146; C 0.7953 0.8412 0.9623; C 0.7314 0.6524 0.9323; C 0.8561 0.6703 0.0322; C 0.1366 0.1754 0.5882; C 0.0584 0.2702 0.7065; C 0.1362 0.0889 0.7319; C 0.8919 0.2431 0.5646; C 0.8409 0.0446 0.5463; C 0.9703 0.1073 0.4688; C 0.7780 0.7190 0.7274; C 0.8808 0.1353 0.7788; C 0.9397 0.5582 0.8436; C 0.8159 0.7148 0.9508; C 0.0825 0.1555 0.6675; C 0.9209 0.1201 0.5518; C 0.6945 0.3170 0.3644; C 0.7896 0.1837 0.2858; C 0.7153 0.8865 0.2130; C 0.5816 0.8628 0.1271; C 0.5029 0.4350 0.2261; C 0.6434 0.5247 0.1911; C 0.5323 0.4967 0.0787; C 0.7224 0.1614 0.0489; C 0.6471 0.3079 0.9642; C 0.7676 0.3641 0.0601; C 0.3630 0.8268 0.4080; C 0.4396 0.7326 0.2884; C 0.3638 0.9160 0.2653; C 0.6050 0.7506 0.4306; C 0.6616 0.9466 0.4489; C 0.5316 0.8892 0.5276; C 0.7234 0.2782 0.2770; C 0.6186 0.8647 0.2164; C 0.5726 0.4456 0.1580; C 0.6906 0.2846 0.0490; C 0.4169 0.8469 0.3287; C 0.5796 0.8750 0.4438; H 0.7423 0.6590 0.6028; H 0.8436 0.6072 0.6377; H 0.8339 0.7506 0.6046; H 0.6518 0.7818 0.6924; H 0.7358 0.8855 0.6877; H 0.6931 0.8423 0.7868; H 0.7511 0.1765 0.8201; H 0.7713 0.0290 0.8079; H 0.7562 0.1155 0.7175; H 0.8868 0.2050 0.9064; H 0.9863 0.1512 0.8682; H 0.9049 0.0557 0.8997; H 0.9513 0.5818 0.7067; H 0.0273 0.4874 0.7527; H 0.0391 0.6362 0.7655; H 0.8348 0.4511 0.8910; H 0.8998 0.3890 0.8122; H 0.8223 0.4921 0.7834; H 0.9680 0.5071 0.9747; H 0.0514 0.5854 0.9246; H 0.0313 0.4416 0.8964; H 0.7710 0.8792 0.9038; H 0.8520 0.8890 0.9828; H 0.7449 0.8495 0.0107; H 0.6960 0.6904 0.8797; H 0.6897 0.6603 0.9882; H 0.7400 0.5618 0.9196; H 0.9183 0.7113 0.0445; H 0.8656 0.5782 0.0316; H 0.8129 0.6901 0.0852; H 0.1067 0.2368 0.5454; H 0.1488 0.0963 0.5536; H 0.1992 0.2105 0.6074; H 0.0269 0.2605 0.7679; H 0.0173 0.3215 0.6655; H 0.1180 0.3184 0.7171; H 0.0983 0.0651 0.7876; H 0.1899 0.1430 0.7525; H 0.1624 0.0112 0.7040; H 0.9453 0.3033 0.5603; H 0.8585 0.2552 0.6249; H 0.8465 0.2656 0.5140; H 0.8019 0.0747 0.4930; H 0.8016 0.0484 0.6036; H 0.8583 0.9557 0.5348; H 0.9961 0.0209 0.4621; H 0.0230 0.1680 0.4621; H 0.9255 0.1221 0.4163; H 0.7490 0.6460 0.7602; H 0.8908 0.2195 0.7504; H 0.7501 0.3447 0.4021; H 0.6484 0.3873 0.3611; H 0.6628 0.2463 0.3973; H 0.8445 0.2133 0.3234; H 0.7605 0.1099 0.3174; H 0.8140 0.1564 0.2242; H 0.7476 0.8231 0.1732; H 0.7280 0.9707 0.1862; H 0.7441 0.8835 0.2761; H 0.6112 0.7955 0.0889; H 0.5119 0.8489 0.1277; H 0.5931 0.9446 0.0960; H 0.5271 0.3933 0.2833; H 0.4809 0.5205 0.2430; H 0.4479 0.3864 0.2028; H 0.6964 0.5363 0.1464; H 0.6143 0.6086 0.2018; H 0.6700 0.4960 0.2514; H 0.5805 0.5217 0.0317; H 0.4863 0.4385 0.0490; H 0.4972 0.5743 0.0962; H 0.7574 0.1405 0.1068; H 0.6686 0.1019 0.0418; H 0.7663 0.1498 0.9952; H 0.5924 0.2507 0.9542; H 0.6246 0.3954 0.9578; H 0.6943 0.2928 0.9136; H 0.7989 0.3552 0.1218; H 0.8165 0.3427 0.0124; H 0.7496 0.4530 0.0508; H 0.3924 0.7639 0.4501; H 0.3520 0.9055 0.4435; H 0.2999 0.7933 0.3889; H 0.4715 0.7427 0.2273; H 0.4801 0.6797 0.3290; H 0.3796 0.6857 0.2771; H 0.4017 0.9402 0.2096; H 0.3094 0.8635 0.2441; H 0.3387 0.9936 0.2942; H 0.5500 0.6930 0.4357; H 0.6372 0.7368 0.3697; H 0.6505 0.7261 0.4805; H 0.6999 0.9152 0.5023; H 0.7006 0.9405 0.3916; H 0.6465 0.0363 0.4600; H 0.5098 0.9771 0.5360; H 0.4763 0.8326 0.5338; H 0.5763 0.8691 0.5794; H 0.7556 0.3502 0.2457; H 0.6087 0.7805 0.2448"}, "gas": {"Zn(C11H25NPSe)2": {"search": "The learned potential OrbMol-v2 relaxed 40 shaken starts, with any groups turned, and no other isomer tried. DFT relaxed the shape that it has in the crystal's start, and the potential's lowest. They ended within 0.3 kJ/mol.", "ligand_atoms_at_bonding_distance": "Zn has 2 N and 2 Se", "dipole_D": 2.74, "symmetry_within_0.3_Å": {"symmetry_number": 1, "is_chiral": true}, "lowest_modes_cm-1": "22 23 29 40 42 51 53 63 67 84 85 95", "structure_Å": "Se 2.060 1.402 -0.503; Se 0.005 -2.534 -0.081; Zn -0.031 0.017 0.010; P 1.475 1.828 1.572; P -1.447 -1.841 -1.579; N 0.102 0.970 1.752; N -1.453 -0.225 -1.363; C -0.773 -0.591 3.476; C -2.193 1.274 2.582; C -3.068 1.637 -1.186; C -1.213 1.727 -2.866; C 2.916 -0.327 2.473; C 2.611 1.495 4.174; C 4.247 1.767 2.285; C 0.184 4.070 0.628; C 0.482 4.034 3.099; C 2.446 4.507 1.602; C -0.805 -3.850 -3.491; C -1.641 -1.678 -4.435; C 0.622 -1.797 -3.392; C -4.198 -2.328 -2.216; C -3.547 -2.003 0.182; C -3.012 -4.151 -0.956; C -0.766 0.845 2.937; C -2.186 0.805 -2.122; C 2.879 1.198 2.690; C 1.157 3.690 1.759; C -0.822 -2.327 -3.305; C -3.125 -2.632 -1.158; H -1.499 -0.694 4.299; H 0.215 -0.888 3.855; H -1.050 -1.294 2.674; H -2.862 1.193 3.454; H -2.587 0.625 1.783; H -2.220 2.312 2.216; H -3.581 2.439 -1.742; H -2.446 2.103 -0.405; H -3.831 1.021 -0.689; H -1.758 2.505 -3.424; H -0.583 1.168 -3.574; H -0.539 2.218 -2.145; H 1.963 -0.807 2.727; H 3.704 -0.750 3.118; H 3.153 -0.572 1.427; H 2.700 2.566 4.405; H 3.367 0.967 4.781; H 1.622 1.143 4.504; H 4.355 2.832 2.524; H 4.434 1.625 1.210; H 5.029 1.222 2.843; H -0.725 3.450 0.654; H 0.651 3.956 -0.360; H -0.112 5.124 0.761; H -0.507 3.566 3.190; H 0.332 5.127 3.138; H 1.085 3.755 3.973; H 3.019 4.198 0.714; H 3.094 4.434 2.487; H 2.178 5.570 1.478; H -0.223 -4.088 -4.397; H -1.815 -4.261 -3.634; H -0.328 -4.359 -2.639; H -1.600 -0.582 -4.398; H -2.694 -1.990 -4.439; H -1.202 -1.990 -5.398; H 0.678 -0.720 -3.176; H 0.992 -1.964 -4.418; H 1.285 -2.319 -2.688; H -4.017 -2.867 -3.156; H -4.281 -1.252 -2.436; H -5.177 -2.661 -1.831; H -3.686 -0.917 0.099; H -2.799 -2.199 0.965; H -4.504 -2.455 0.494; H -2.230 -4.396 -0.222; H -2.799 -4.691 -1.887; H -3.976 -4.524 -0.569; H -0.400 1.507 3.744; H -2.847 0.323 -2.868"}}}, "run_times": ["r²SCAN single point on a molecule, to choose its spin, in VASP (79 atoms): 70 s on 32 vCPUs (AMD EPYC).", "rev-vdW-DF2 relaxation of a crystal and its cell in VASP, 2 runs (316 atoms): 1,537 to 2,021 s each on 32 vCPUs (AMD EPYC).", "rev-vdW-DF2 force constants of a crystal by finite differences in VASP, 80 runs (316 atoms): 1,775 to 5,198 s each on 32 vCPUs (AMD EPYC, Intel Xeon).", "phonons and free energies from the force constants, in Phonopy, 2 runs (316 atoms): 10 to 12 s each on 4 vCPUs (AMD EPYC, Intel Xeon).", "single points on a crystal, up to r²SCAN+rVV10, in VASP (316 atoms): 1,334 s on 32 vCPUs (AMD EPYC).", "single points on a crystal, up to PBE0, in VASP (316 atoms): 9,692 s on 32 vCPUs (AMD EPYC).", "rev-vdW-DF2 single point on a molecule in its crystal's shape, in VASP, 2 runs (79 atoms): 155 to 183 s each on 32 vCPUs (AMD EPYC, Intel Xeon).", "a search of a molecule's shapes, with the learned potential OrbMol-v2 (79 atoms): 467 s on 8 vCPUs (AMD EPYC).", "rev-vdW-DF2 relaxation of a molecule in VASP, 2 runs (79 atoms): 528 to 1,476 s each on 32 vCPUs (AMD EPYC).", "rev-vdW-DF2 force constants of a molecule by finite differences in VASP, 20 runs (79 atoms): 1,226 to 1,595 s each on 32 vCPUs (AMD EPYC, Intel Xeon).", "single points on a molecule, up to r²SCAN+rVV10, in VASP (79 atoms): 836 s on 32 vCPUs (AMD EPYC).", "single points on a molecule, up to PBE0, in VASP (79 atoms): 592 s on 32 vCPUs (AMD EPYC)."]}